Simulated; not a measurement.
{"formula": "Cu2MgSiSeS3", "space_group": "Cm", "property": "shifts of the vibrations at Γ with pressure", "method": {"name": "harmonic modes at Γ, from force constants by perturbation theory in r²SCAN, in cells with 2% less and more volume, with the shape and atoms relaxed", "program": "The DFT code, with our own scripts for the modes and their slopes", "known_error": "In our tests on 14 insulators without moments, half of 62 measured slopes, all under 10 cm⁻¹ per GPa, were met within 0.4, and nine in ten within 1.1."}, "notes": ["A Grüneisen parameter is −d ln ν/d ln V, and a slope is that times the frequency over the bulk modulus, both at zero pressure and 0 K.", "In our tests, two codes' Grüneisen parameters differed by up to 0.15 for lines above 170 cm⁻¹, and mostly by up to 0.4 for those from 90 to 150, and none under 90 was compared. For a line near 90 cm⁻¹ that pressure softens fast, they were −5.9 and −4.4.", "Polar modes are taken at their transverse frequencies.", "The cell's angles change too, so the axes' changes needn't add up to the volume's.", "The remaining notes are on the crystal's structure and ground state.", "r²SCAN puts Cu's and Ag's filled d levels too high, so such a compound's gap is typically 0.6 to 1.1 eV too narrow, and can close."], "values": {"highest_mode_slope_cm-1_per_GPa": 7.4, "highest_mode_gruneisen_parameter": 1.15, "least_gruneisen_parameter_of_modes_from_50_cm-1": -1.3, "modes": [{"frequency_cm-1": 77, "symmetry": "A′", "allowed_in": "Raman and infrared", "gruneisen_parameter": -1.3, "slope_cm-1_per_GPa": -1.3, "kinetic_energy_and_motion": "Cu 44%, Se 28%"}, {"frequency_cm-1": 82, "symmetry": "A″", "allowed_in": "Raman and infrared", "gruneisen_parameter": 0.6, "slope_cm-1_per_GPa": 0.6, "kinetic_energy_and_motion": "Cu 82%"}, {"frequency_cm-1": 89, "symmetry": "A″", "allowed_in": "Raman and infrared", "gruneisen_parameter": -0.9, "slope_cm-1_per_GPa": -1.1, "kinetic_energy_and_motion": "Cu 40%, S 34%, Mg 21%"}, {"frequency_cm-1": 110, "symmetry": "A′", "allowed_in": "Raman and infrared", "gruneisen_parameter": 1.2, "slope_cm-1_per_GPa": 1.8, "kinetic_energy_and_motion": "Cu 76%"}, {"frequency_cm-1": 114, "symmetry": "A″", "allowed_in": "Raman and infrared", "gruneisen_parameter": 1.6, "slope_cm-1_per_GPa": 2.4, "kinetic_energy_and_motion": "Cu 84%"}, {"frequency_cm-1": 142, "symmetry": "A′", "allowed_in": "Raman and infrared", "gruneisen_parameter": 1.1, "slope_cm-1_per_GPa": 2.1, "kinetic_energy_and_motion": "Cu 37%, Mg 31%"}, {"frequency_cm-1": 162, "symmetry": "A′", "allowed_in": "Raman and infrared", "gruneisen_parameter": 1.1, "slope_cm-1_per_GPa": 2.4, "kinetic_energy_and_motion": "Se 27%, Cu 25%, Mg 20%"}, {"frequency_cm-1": 185, "symmetry": "A″", "allowed_in": "Raman and infrared", "gruneisen_parameter": 2.31, "slope_cm-1_per_GPa": 5.5, "kinetic_energy_and_motion": "Se 62%, Cu 31%"}, {"frequency_cm-1": 204, "symmetry": "A′", "allowed_in": "Raman and infrared", "gruneisen_parameter": 1.9, "slope_cm-1_per_GPa": 5.0, "kinetic_energy_and_motion": "S 39%, Cu 29%, Se 17%"}, {"frequency_cm-1": 237, "symmetry": "A″", "allowed_in": "Raman and infrared", "gruneisen_parameter": 1.29, "slope_cm-1_per_GPa": 4.0, "kinetic_energy_and_motion": "S 55%, Si 15%"}, {"frequency_cm-1": 251, "symmetry": "A′", "allowed_in": "Raman and infrared", "gruneisen_parameter": 1.27, "slope_cm-1_per_GPa": 4.1, "kinetic_energy_and_motion": "S 39%, Mg 36%, Se 23%"}, {"frequency_cm-1": 274, "symmetry": "A′", "allowed_in": "Raman and infrared", "gruneisen_parameter": 2.03, "slope_cm-1_per_GPa": 7.2, "kinetic_energy_and_motion": "S 68%"}, {"frequency_cm-1": 276, "symmetry": "A″", "allowed_in": "Raman and infrared", "gruneisen_parameter": 1.59, "slope_cm-1_per_GPa": 5.7, "kinetic_energy_and_motion": "S 90%"}, {"frequency_cm-1": 305, "symmetry": "A″", "allowed_in": "Raman and infrared", "gruneisen_parameter": 1.73, "slope_cm-1_per_GPa": 6.8, "kinetic_energy_and_motion": "S 90%"}, {"frequency_cm-1": 306, "symmetry": "A′", "allowed_in": "Raman and infrared", "gruneisen_parameter": 1.47, "slope_cm-1_per_GPa": 5.9, "kinetic_energy_and_motion": "S 64%, Mg 29%"}, {"frequency_cm-1": 325, "symmetry": "A″", "allowed_in": "Raman and infrared", "gruneisen_parameter": 2.15, "slope_cm-1_per_GPa": 9.1, "kinetic_energy_and_motion": "Mg 57%, S 41%"}, {"frequency_cm-1": 332, "symmetry": "A′", "allowed_in": "Raman and infrared", "gruneisen_parameter": 1.25, "slope_cm-1_per_GPa": 5.4, "kinetic_energy_and_motion": "S 52%, Mg 22%"}, {"frequency_cm-1": 358, "symmetry": "A′", "allowed_in": "Raman and infrared", "gruneisen_parameter": 1.29, "slope_cm-1_per_GPa": 6.0, "kinetic_energy_and_motion": "S 66%, Mg 26%"}, {"frequency_cm-1": 445, "symmetry": "A′", "allowed_in": "Raman and infrared", "gruneisen_parameter": 1.1, "slope_cm-1_per_GPa": 6.3, "kinetic_energy_and_motion": "Si 63%, S 32%; stretches Si–Se and Si–S"}, {"frequency_cm-1": 477, "symmetry": "A″", "allowed_in": "Raman and infrared", "gruneisen_parameter": 1.2, "slope_cm-1_per_GPa": 7.5, "kinetic_energy_and_motion": "Si 59%, S 41%; stretches Si–S"}, {"frequency_cm-1": 493, "symmetry": "A′", "allowed_in": "Raman and infrared", "gruneisen_parameter": 1.15, "slope_cm-1_per_GPa": 7.4, "kinetic_energy_and_motion": "Si 63%, S 37%; stretches Si–S"}], "bulk_modulus_GPa": 77, "percent_change_of_axes_for_1_percent_of_volume": {"a": 0.29, "b": 0.28, "c": 0.38}}, "structure": {"cell": {"a": 7.73, "b": 7.718, "c": 6.441, "beta": 126.28}, "sites": [["Cu", "4b", 0, 0.236, 0], ["Mg", "2a", 0.4921, 0, 0.4727], ["Si", "2a", 0.9837, 0, 0.4826], ["Se", "2a", 0.3494, 0, 0.746], ["S", "2a", 0.8867, 0, 0.7336], ["S", "4b", 0.3639, 0.2769, 0.234]], "relaxed_in": "r²SCAN", "starting_structure": "a calculated one from the Open Quantum Materials Database"}, "ground_state": {"method": "r²SCAN", "program": "dft", "energy_above_hull_meV_per_atom": 15, "magnetic_order": "none"}, "notes_on_the_results": {"notes": ["A separate calculation of its harmonic spectrum, by frozen waves, found no imaginary mode at its own wavevectors."]}, "run_times": {"this_property": ["r²SCAN relaxation in a fixed cell, 7 runs (8 atoms, 245 k-points): from 12 s (3 steps) to 19 s (5 steps) on 16 vCPUs (AMD EPYC), summing to 1.8 min.", "r²SCAN DFPT Γ-point phonons with their ground state, 3 runs (8 atoms, 100 k-points): 19 to 23 s each on 16 vCPUs (AMD EPYC), summing to 61 s.", "Together these used 45 vCPU-minutes."]}}